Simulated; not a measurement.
{"formula": "La3Pd3Au2", "space_group": "P-62m", "property": "Mössbauer parameters", "of": {"nucleus": "197Au"}, "method": {"name": "r²SCAN", "program": "dft", "known_error": "Those of linear gold(I) were 11 to 38% too small, and those of square-planar gold(III) up to 1.9 mm/s off, most of all where the measured one is near zero."}, "notes": ["Spin–orbit coupling is left out, which can move the gradients at and beside Au. In our tests it moved some heavy elements' by next to nothing, and Bi's in Bi₂Se₃ by over half.", "The line was fitted to shifts from −1.47 to +2.45 mm/s, so one outside that range may be further off."], "values": {"sites": {"Au": {"isomer_shift_mm_per_s": null, "quadrupole_splitting_mm_per_s": 3.08, "Vzz_1e21_V_per_m2": 29.0, "asymmetry": 0, "Vzz_axis": "along c"}}}, "structure": {"cell": {"a": 7.294, "c": 4.095}, "sites": [["La", "3f", 0.3373, 0, 0], ["Pd", "3g", 0.7729, 0, 0.5], ["Au", "2d", "1/3", "2/3", 0.5]], "relaxed_in": "r²SCAN", "starting_structure": "a calculated one, made by putting other elements into a structure from the Materials Project or the Crystallography Open Database and relaxing it with the learned potential PET-OMat"}, "ground_state": {"method": "r²SCAN", "program": "dft", "energy_above_hull_meV_per_atom": 0, "magnetic_order": "none"}, "notes_on_the_results": {"notes": ["The parameters are for atoms at rest. Velocities are for the γ ray of 77.3 keV. The splitting has the sign of eQVzz, for the ground level's tabulated quadrupole moment Q of +547 mb (Stone, IAEA, INDC(NDS)-0833, 2021).", "At Au the isomer shift comes out as +6.74 mm/s.", "By Löwdin's projections in the DFT code, Au's d orbitals hold 9.60 electrons, and dxy + dx²−y² − (dxz + dyz)/2 − dz² is +0.02, with z along the axis of Vzz. These counts move charge from anions to cations, so they compare only between sites with like neighbours, and to about 0.03 electron. A positive imbalance makes Vzz more positive, but uneven p orbitals, which aren't counted, often outweigh it.", "The isomer shift is against a source in Pt, from the density at the nucleus by a straight line that is fitted to the measured shifts of 12 sites. It misses those by nearly a fifth of their range, so the shift isn't given as a value."]}, "run_times": {"this_property": ["r²SCAN single point with electric field gradients (8 atoms, 2,420 k-points): 3.4 min on 4 vCPUs (Intel Xeon).", "r²SCAN single point with electric field gradients on a coarser k-mesh as a check (8 atoms, 1,296 k-points): 62 s on 4 vCPUs (Intel Xeon).", "r²SCAN single point (8 atoms, 588 k-points): 31 s on 4 vCPUs (AMD EPYC).", "Together these used 20 vCPU-minutes."]}}